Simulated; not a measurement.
{"formula": "PbAcO2F", "space_group": "P2_1/m", "property": "spin–orbit splittings at the band edges", "method": {"name": "r²SCAN with spin–orbit coupling", "program": "dft", "known_error": "In our tests on 11 semiconductors with no atom heavier than tellurium, r²SCAN's split-off energies were typically 5% under the measured ones (in Carrier and Wei, arXiv:cond-mat/0403409), while its gaps are usually too narrow, and its spin splittings have had only one test against measurement (Sakano et al., arXiv:1205.3005)."}, "notes": ["The bands, and so the gap, were made self-consistent with spin–orbit coupling, with no atom moved.", "The crystal has an inversion, which with time reversal keeps every level twofold, so no band's spins are split.", "Coordinates of k are in the reciprocal axes of the conventional cell.", "The remaining notes are on the crystal's structure and ground state.", "The gap in r²SCAN is typically 20 to 30% too narrow, by our tests."], "structure": {"cell": {"a": 7.047, "b": 4.103, "c": 8.015, "beta": 111.72}, "sites": [["Pb", "2e", 0.2345, 0.25, 0.043], ["Ac", "2e", 0.7535, 0.25, 0.5531], ["O", "2e", 0.3846, 0.25, 0.3598], ["O", "2e", 0.8844, 0.25, 0.8843], ["F", "2e", 0.1393, 0.25, 0.5969]], "relaxed_in": "r²SCAN", "starting_structure": "a calculated one from the Alexandria database"}, "values": {"r²SCAN_gap_without_the_coupling_eV": 2.99, "r²SCAN_gap_with_the_coupling_eV": 2.91, "valence_top_at": "Γ", "conduction_bottom_at": "zone-boundary point k = (0, 0, 0.5)", "valence_spin_splitting_meV": 0, "valence_spin_splitting_coefficient_α_eV_Å": 0, "conduction_spin_splitting_meV": 0, "conduction_spin_splitting_coefficient_α_eV_Å": 0}, "ground_state": {"method": "r²SCAN", "program": "dft", "energy_above_hull_meV_per_atom": 72, "magnetic_order": "none"}, "notes_on_the_results": {"notes": ["Without the coupling, neither edge is a threefold level that lies clear of the other bands, so no split-off energy is given."]}, "run_times": {"this_property": ["r²SCAN+SOC single point with band energies (10 atoms, 50 k-points, with a search for the band edges over many further k-points): 80 s on 16 vCPUs (AMD EPYC)."]}}